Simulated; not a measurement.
{"formula": "Cd2SnGeP4", "space_group": "I-4", "property": "Seebeck coefficient against doping and temperature", "of": {"carriers": "holes"}, "method": {"name": "Boltzmann equation at a constant relaxation time, on r²SCAN's bands with spin–orbit coupling", "program": "The DFT code and BoltzTraP2 26.3.1"}, "notes": ["BoltzTraP2 interpolated the bands from 265 k-points that symmetry leaves distinct, and misses further points near the edges by about 3 meV.", "Each mass is that of one parabolic band with as many holes and the same conductivity or Seebeck coefficient.", "The values without an axis are for grains of all orientations side by side.", "While one sign of carrier conducts, the coefficient depends on how the relaxation time changes with energy, and not on its length. The second set of values has scattering in proportion to the density of states, which in doped crystals missed measurements by more, nearly always falling short, and sometimes had the wrong sign.", "Doping only moves the Fermi level in the static crystal's bands, which is crude at 10²¹ per cm³. Phonon drag and polarons are left out, and whether the crystal can be so doped or so heated isn't calculated."], "caution": "Some of these results are doubtful; see the notes after them.", "values": {"net_doping_per_cm3": [1e+18, 1e+19, 1e+20, 1e+21], "seebeck_coefficient_microvolt_per_K": {"300 K": [447, 269, 137, 51], "600 K": [605, 409, 231, 95], "900 K": [671, 484, 293, 130]}, "seebeck_coefficient_with_scattering_by_density_of_states_microvolt_per_K": {"300 K": [305, 133, 53, 20], "600 K": [462, 270, 119, 38], "900 K": [314, 355, 180, 58]}, "seebeck_coefficient_by_axis_microvolt_per_K": {"a": {"300 K": [474, 289, 138, 51], "600 K": [611, 415, 232, 95], "900 K": [673, 486, 294, 131]}, "c": {"300 K": [412, 240, 135, 50], "600 K": [593, 399, 229, 95], "900 K": [667, 480, 291, 130]}}, "conductivity_over_relaxation_time_1e18_per_ohm_m_s": {"300 K": [0.065, 0.62, 5.4, 44], "600 K": [0.053, 0.53, 5.0, 42], "900 K": [0.047, 0.46, 4.5, 38]}, "conductivity_over_relaxation_time_by_axis_1e18_per_ohm_m_s": {"a": {"300 K": [0.055, 0.55, 5.3, 43], "600 K": [0.05, 0.5, 4.8, 41], "900 K": [0.045, 0.45, 4.4, 37]}, "c": {"300 K": [0.087, 0.76, 5.7, 47], "600 K": [0.059, 0.58, 5.3, 44], "900 K": [0.05, 0.49, 4.8, 40]}}, "undoped_seebeck_coefficient_microvolt_per_K": {"600 K": -546, "900 K": -344}, "undoped_seebeck_coefficient_with_scattering_by_density_of_states_microvolt_per_K": {"600 K": -838, "900 K": -548}, "undoped_seebeck_coefficient_by_axis_microvolt_per_K": {"a": {"600 K": -555, "900 K": -349}, "c": {"600 K": -530, "900 K": -334}}, "undoped_conductivity_over_relaxation_time_1e18_per_ohm_m_s": {"600 K": 0.00018, "900 K": 0.0095}, "undoped_conductivity_over_relaxation_time_by_axis_1e18_per_ohm_m_s": {"a": {"600 K": 0.00017, "900 K": 0.0093}, "c": {"600 K": 0.00019, "900 K": 0.0099}}, "undoped_carriers_of_each_sign_per_cm3": {"600 K": 590000000000000.0, "900 K": 3.8e+16}, "fermi_level_below_the_valence_band_top_eV": {"300 K": [-0.05, 0.01, 0.1, 0.28], "600 K": [-0.2, -0.08, 0.06, 0.27], "900 K": [-0.37, -0.19, -0.01, 0.24]}, "conductivity_mass_in_electron_masses": {"300 K": [0.43, 0.46, 0.52, 0.64], "600 K": [0.53, 0.54, 0.56, 0.67], "900 K": [0.61, 0.61, 0.63, 0.73]}, "seebeck_mass_in_electron_masses": {"300 K": [0.69, 0.79, 1.2, 1.7], "600 K": [1.2, 1.2, 1.3, 1.7], "900 K": [1.4, 1.4, 1.5, 1.7]}, "highest_power_factor_over_relaxation_time_1e10_W_per_m_K2_s": {"300 K": 13, "600 K": 39, "900 K": 66}, "doping_at_that_power_factor_per_cm3": {"300 K": 5e+20, "600 K": 7e+20, "900 K": 8e+20}, "seebeck_coefficient_at_that_power_factor_microvolt_per_K": {"300 K": 73, "600 K": 116, "900 K": 145}, "with_a_coefficient_of_at_least_100_microvolt_per_K": {"highest_power_factor_over_relaxation_time_1e10_W_per_m_K2_s": {"300 K": 12}, "doping_at_that_power_factor_per_cm3": {"300 K": 2e+20}, "seebeck_coefficient_at_that_power_factor_microvolt_per_K": {"300 K": 101}}, "gap_of_these_bands_eV": 1.01}, "structure": {"cell": {"a": 5.845, "c": 11.227}, "sites": [["Cd", "2a", 0, 0, 0], ["Cd", "2c", 0, 0.5, 0.25], ["Sn", "2b", 0, 0, 0.5], ["Ge", "2d", 0, 0.5, 0.75], ["P", "8g", 0.2293, 0.2649, 0.6309]], "relaxed_in": "r²SCAN", "starting_structure": "a calculated one from the Open Quantum Materials Database"}, "ground_state": {"method": "r²SCAN", "program": "dft", "energy_above_hull_meV_per_atom": 4, "magnetic_order": "none"}, "notes_on_the_results": {"notes": ["The undoped crystal's own electrons and holes change the coefficient by 10 μV/K or more up to 10¹⁸ per cm³ at 900 K, and the second set's often at heavier doping and lower temperature too. Those values hang on the gap, and on giving electrons and holes the same relaxation time. r²SCAN usually makes a gap too narrow. HSE06 gives these bands a gap of 1.44 eV.", "The bands have a gap of 1.01 eV, against a gap of 1.01 eV without spin–orbit coupling.", "Within 0.3 eV of their top, the valence bands have maxima at Γ (one valley), at Γ (one valley, 0.12 eV lower) and at Γ (one valley, 0.18 eV lower).", "The undoped values hang on the gap, and the coefficient above all on the assumption that electrons and holes have the same relaxation time. At 600 and 900 K they hold only for a perfect crystal, since a real one's defects can outnumber so few carriers. At 600 K the coefficient can be tens of μV/K off, since the sums count no state over 18 kT from the Fermi level. At 300 K the gap is too wide for the sums to give them.", "The highest power factor is sought among the dopings of 10¹⁷ to 10²¹ per cm³ that give the coefficient the carriers' own sign, and leave the Fermi level within 0.5 eV of the gap. At 300 K its coefficient is under 100 μV/K in size, so the carriers' own conduction of heat would leave a poor thermoelectric.", "The remaining notes are on the crystal's structure and ground state.", "At its size, the gap in r²SCAN is typically 20 to 40% too narrow, by our tests, and can be under half the real one."], "on_the_method": {"known_error": "In our only tests with gaps over 1 eV in r²SCAN, on three oxides and TiCoSb, whose gaps reach 2.2 eV, it fell short of all 14 measured coefficients, typically by a third."}}, "run_times": {"this_property": ["r²SCAN+SOC single point with band energies, 4 runs (8 atoms, 4×4×4 k-mesh): from 15 s (bands at 34 k-points) to 39 s (bands at 139 k-points) on 16 vCPUs (AMD EPYC), summing to 92 s.", "BoltzTraP2, band interpolation and Boltzmann transport (8 atoms, 16 bands, 265 irreducible k-points): 17 s on 4 vCPUs (AMD EPYC).", "BoltzTraP2, band interpolation and search for valleys (8 atoms, 16 bands, 265 irreducible k-points): 12 s on 4 vCPUs (AMD EPYC).", "Together these used 26 vCPU-minutes."]}}